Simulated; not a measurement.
{"step": "CHOH* → HCO* + H*", "face": "Cu(111)", "about": "Part of a network of reactions for the thermal atomic layer deposition of Cu on itself. The slab was cut from the crystal at rev-vdW-DF2's lattice (a = 3.608 Å), and is 6.2 Å thick, with its lowest 50% of atoms held. In rev-vdW-DF2's tests of this slab with Cl, CO and an adatom, a finer k-mesh than the energies' moved an energy of adsorption by up to 0.02 eV (1.4%), a wider cell (where the site was the same) by 0.03 eV (2.2%), and more held layers by 0.04 eV (3.0%), where the percentages are of those energies' mean size.", "method": "Plane-wave PAW DFT in our DFT code. rev-vdW-DF2 made the structures and vibrations, from starts that learned potentials proposed, and r²SCAN+rVV10, optB88-vdW and RPBE are single points on those structures. optB88-vdW is close kin to rev-vdW-DF2, so their agreement shows little, and RPBE has no dispersion, so it binds large fragments too weakly. A star marks what is adsorbed. Each fragment is alone in its cell on a clean face, where a film that grows is crowded and rough. Energies are electronic, with no zero-point energy unless they say so. The slab is Cu64, with its lowest 32 atoms held, in a cell of 0.90 nm² by 22.5 Å, with a dipole correction. Its k-mesh is 2×2 shifted for structures and 4×4 shifted for energies, which are extrapolated from a Gaussian smearing of 0.2 eV. Each energy had a search for lower electronic states. rev-vdW-DF2's also tested for a magnet, and the other methods have spin only where it found one. Wavenumbers are with the slab held still, so by the reduced mass the stretch of a bond to one of its atoms is too low, by up to about half where that atom is much the lighter. Reactants and products are each at their lowest found, and apart, from runs that aren't among those timed here. Atoms count as bonded within 1.22 times the sum of their covalent radii plus 0.1 Å, and hollows of different stacking aren't told apart.", "search": "The learned potential PET-MAD began 18 scans and 40 guesses with the bonds half made, and refined the lowest, which it also tried at 24 other places. Another learned potential climbed from 32 copies of the lowest tops. DFT tried 2 of the lowest paths, and a lower one may exist. Moves between sites and conformers are taken to be faster than the step. One calculator jumped between all these structures, which is the likely cause of any warning on its trajectory's energy.", "known_errors": ["Against 15 barriers of small molecules on Ru, Rh, Ir and NiAl, derived from measurements (three are those of functionals that match molecular beams, one of them RPBE), the mean absolute error was 0.41 eV (46% of the mean size) in rev-vdW-DF2, 0.50 (55%) in r²SCAN+rVV10, 0.35 (39%) in optB88-vdW and 0.16 (18%) in RPBE. On average rev-vdW-DF2 put the 7 from the gas 0.56 eV (77%) too low, the 5 splittings on the surface 0.29 eV (31%) too low and the 3 recombinations 0.28 eV (22%) too high. In rev-vdW-DF2, 29 differences between them of over 0.2 eV (0.87 on average) were 58% off, and 86% had the right sign. So rev-vdW-DF2 missed our pass mark (0.2 eV and 25%, with differences under 50% off and 85% right in sign). RPBE met it. Trends between faces are barely tested. No measured case had a halogen, a precursor or a large ligand, or was on Mo or a silicide.", "A random 162 steps were searched again on PET-MAD alone, about three times as hard and from another seed. In rev-vdW-DF2 its top was over 0.1 eV lower (about 14% of a typical barrier) in 24, and that much higher in 11. Only 10 of the lower ones were converged saddles that lead to the products, and those were at most 0.5 eV lower.", "As a test of the program alone, VASP made r²SCAN+rVV10 single points on the same structures for 1099 steps of smaller fragments without spin. Its barriers differed from our DFT code's by a mean 0.004 eV (0.6% of their mean size), and by at most 0.03."], "outcome": "The top is a saddle that was converged on DFT's forces, with a negative curvature along its mode. DFT relaxations from its two sides gave the structures before and after it. Those could stop at 0.05 eV/Å, so either may be a shelf and no true minimum.", "top_above_the_reactants_eV": {"rev-vdW-DF2": 0.66, "r²SCAN+rVV10": 0.7, "optB88-vdW": 0.66, "RPBE": 0.67, "range": "0.04 eV, 6% of their mean size (0.04 eV without RPBE)"}, "reaction_energy_eV": {"rev-vdW-DF2": -0.18, "r²SCAN+rVV10": -0.35, "optB88-vdW": -0.2, "RPBE": -0.12, "range": "0.23 eV, 108% of their mean size (0.17 eV without RPBE)", "signs": "agree"}, "rates": {"about": "By transition-state theory, at kT/h over the highest in free energy of the top and the two sides, with no tunnelling, diffusion or count of equivalent paths. Where two fragments meet, a constant is per site, and is to be multiplied by both coverages. The adsorbate's atoms vibrate harmonically on a rigid slab, with imaginary modes and those under 50 cm⁻¹ raised to that, which understates the entropy of what is loosely bound.", "°C": [200, 300, 400], "forward": {"rev-vdW-DF2_zero_point_change_to_the_top_eV": -0.19, "rev-vdW-DF2_prefactor_over_the_top_at_300_°C_per_s": "7.2e+12", "log10_rate_constant_per_s": {"rev-vdW-DF2": [7.8, 8.7, 9.4], "r²SCAN+rVV10": [7.4, 8.4, 9.1], "optB88-vdW": [7.8, 8.7, 9.4], "RPBE": [7.7, 8.6, 9.3], "range": [0.4, 0.3, 0.3], "range_without_RPBE": [0.4, 0.3, 0.3]}}, "backward": {"rev-vdW-DF2_zero_point_change_to_the_top_eV": -0.05, "rev-vdW-DF2_prefactor_over_the_top_at_300_°C_per_s": "9.1e+12", "log10_rate_constant_per_s": {"rev-vdW-DF2": [4.5, 6.0, 7.1], "r²SCAN+rVV10": [2.3, 4.2, 5.5], "optB88-vdW": [4.2, 5.8, 6.9], "RPBE": [4.9, 6.4, 7.4], "range": [2.6, 2.2, 1.9], "range_without_RPBE": [2.2, 1.8, 1.6]}}}, "in_rev-vdW-DF2": {"apart": {"CHOH*": "C to 2 Cu", "HCO*": "C to 1 Cu; O to 1 Cu", "H*": "H to 3 Cu"}, "along_the_path": {"before": {"eV_against_the_top_on_the_structures_mesh": -0.52, "parting_O3–H4_Å": 0.99, "bonded": "C to 1 Cu"}, "top": {"eV_against_the_top_on_the_structures_mesh": 0.0, "parting_O3–H4_Å": 1.41, "bonded": "C to 1 Cu"}, "after": {"eV_against_the_top_on_the_structures_mesh": -0.84, "parting_O3–H4_Å": 3.92, "bonded": "C to 2 Cu; O to 1 Cu; H to 3 Cu"}}, "at_the_top": {"bonds_to_the_slab_Å": {"C1–Cu(s)": [1.93]}, "own_bonds_Å": {"C1–H2": 1.11, "C1–O3": 1.25}, "bader_charge_e": -0.22, "bader_charges_e": {"C1": 0.63, "H2": 0.06, "O3": -1.02, "H4": 0.1}, "work_function_eV": {"clean": 5.02, "with_it": 4.88}, "d_band_centre_of_the_bonded_atoms_when_clean_eV": -2.44, "largest_move_of_a_slab_atom_Å": 0.14, "wavenumbers_cm-1": "1250i 75 96 182 321 465 627 834 987 1251 1457 2844", "structure_Å": "C1 0.00 0.00 2.01; H2 0.64 0.43 2.81; O3 -1.00 -0.61 2.46; H4 -1.71 -1.07 1.33; Cu(s) 0.42 0.19 0.13"}}, "run_times": ["a search for a fragment's poses with the learned potential PET-MAD (68 atoms): 122 s on 16 vCPUs (Intel Xeon).", "a search for a step's saddles with the learned potential PET-MAD (68 atoms): 582 s on 16 vCPUs (AMD EPYC).", "rev-vdW-DF2 search for a saddle and its ends in our DFT code, with the learned potential PET-MAD choosing the steps (68 atoms): 696 s on 16 vCPUs (Intel Xeon).", "rev-vdW-DF2 relaxation of a slab in our DFT code (64 atoms): 33 s on 16 vCPUs (AMD EPYC).", "rev-vdW-DF2 single point on a slab in our DFT code, with a search for lower electronic states, 3 runs (64 to 68 atoms): 61 to 374 s each on 16 vCPUs (AMD EPYC, Intel Xeon).", "r²SCAN+rVV10 single point on a slab in our DFT code, with a search for lower electronic states, 2 runs (64 to 68 atoms): 156 to 546 s each on 16 vCPUs (AMD EPYC, Intel Xeon).", "optB88-vdW single point on a slab in our DFT code, with a search for lower electronic states, 2 runs (64 to 68 atoms): 51 to 134 s each on 16 vCPUs (AMD EPYC, Intel Xeon).", "RPBE single point on a slab in our DFT code, with a search for lower electronic states, 2 runs (64 to 68 atoms): 42 to 63 s each on 16 vCPUs (AMD EPYC, Intel Xeon).", "searches for saddles and their ends with a learned potential, and not DFT (68 atoms): 21 s on one shared H100.", "rev-vdW-DF2 force constants of an adsorbate by finite differences in our DFT code (68 atoms): 545 s on 16 vCPUs (Intel Xeon)."]}